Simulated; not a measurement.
{"formula": "BiAsS3", "space_group": "Pnma", "property": "electric field gradients and quadrupole couplings", "method": {"name": "r²SCAN+rVV10", "program": "dft", "known_error": "In our tests on 74 crystals, 83 quadrupole couplings of various elements lay typically 10% from the measured ones, and within 25% four times in five, though small ones can be far off."}, "notes": ["The gradients are for atoms at rest. Vzz is the tensor's principal value of largest size. A coupling is the size of eQVzz/h, for the isotope's tabulated quadrupole moment Q (Stone, IAEA, INDC(NDS)-0833, 2021, and for Bi arXiv:2503.19488). A site's number counts its element's sites in the structure's order. The gradients are calculated with harder PAW data than usual, which can change the gradients at elements other than Bi by about a tenth.", "Spin–orbit coupling is left out, which can move the gradients at and beside Bi. In our tests it moved some heavy elements' by next to nothing, and Bi's in Bi₂Se₃ by over half.", "The remaining notes are on the crystal's structure and ground state.", "The ground state's two gaps alone don't show whether spin–orbit coupling has inverted the bands.", "Without spin–orbit coupling, the gap in r²SCAN+rVV10 of a compound of Pb, Bi or Po can be far wider than the real one, as it is in PbTe and Bi₂Te₃.", "With spin–orbit coupling a gap in r²SCAN+rVV10 is usually too narrow, unless the bands are inverted, so it needn't be nearer the real one than the gap without."], "values": {"sites": {"Bi": {"Vzz_1e21_V_per_m2": -2.84, "asymmetry": 0.6, "Vzz_axis": "at 22° to its shortest bond (to S)", "isotope": "209Bi", "quadrupole_coupling_size_MHz": 28.9, "highest_NQR_line_MHz": 4.68}, "As": {"Vzz_1e21_V_per_m2": -15.8, "asymmetry": 0.03, "isotope": "75As", "quadrupole_coupling_size_MHz": 119, "highest_NQR_line_MHz": 59.5}, "S1": {"Vzz_1e21_V_per_m2": 12.6, "asymmetry": 0.76, "isotope": "33S", "quadrupole_coupling_size_MHz": 21.1, "highest_NQR_line_MHz": 11.5}, "S2": {"Vzz_1e21_V_per_m2": -15.7, "asymmetry": 0.64, "isotope": "33S", "quadrupole_coupling_size_MHz": 26.3, "highest_NQR_line_MHz": 14.1}}}, "structure": {"cell": {"a": 7.889, "b": 9.791, "c": 6.417}, "sites": [["Bi", "4a", 0, 0, 0], ["As", "4c", 0.0192, 0.25, 0.483], ["S", "4c", 0.1103, 0.25, 0.8186], ["S", "8d", 0.1764, 0.0733, 0.3614]], "relaxed_in": "r²SCAN+rVV10", "starting_structure": "a calculated one from the Alexandria database"}, "ground_state": {"method": "r²SCAN+rVV10", "program": "dft", "energy_above_hull_meV_per_atom": 45, "magnetic_order": "none"}, "notes_on_the_results": {"notes": ["By Löwdin's projections, Bi's p orbital along the axis of Vzz holds 0.71 electrons, and the two across it 0.71 each on average. These counts move charge from anions to cations, so they compare only between sites with like neighbours, and to about 0.03 electron. In our tests an imbalance of under 0.2 electron followed the gradient poorly.", "The remaining notes are on the crystal's structure and ground state.", "The crystal's relaxation began in space group Pna2_1 with 20 atoms in the primitive cell, and ended within 0.03 Å of the higher symmetry of space group Pnma."]}, "run_times": {"this_property": ["r²SCAN+rVV10 single point with electric field gradients (20 atoms, 72 k-points, 800 eV cutoff): 38 s on 16 vCPUs (AMD EPYC).", "r²SCAN+rVV10 single point (20 atoms, 72 k-points): 16 s on 16 vCPUs (AMD EPYC).", "Together these used 14 vCPU-minutes."]}}